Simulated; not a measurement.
{"formula": "K2Ga2As2O", "space_group": "C2/m", "property": "band gap", "method": {"name": "HSE06, without phonons or spin–orbit coupling, but for the values that name the coupling", "program": "dft", "known_error": "In our tests on 150 semiconductors to which it gave 1 to 4 eV, HSE06 missed the measured gap by 0.3 eV on average, and was up to about 1 eV too narrow in ionic ones."}, "notes": ["HSE06's band edges were sought on its k-mesh, at points where the ground state's bands lie at or near their edges, and where its own levels pointed to a narrower gap. So a place that symmetry doesn't fix is usually taken from those bands, and is only rough.", "In our tests on 16 gaps under 4 eV, HSE06 with the coupling was 0.2 eV narrower than measured on average, and it can be 1 eV narrower in an ionic crystal.", "Coordinates of k are in the reciprocal axes of the conventional cell."], "values": {"band_gap_eV": 1.7, "gap_type": "indirect", "valence_top_at": "Γ", "conduction_bottom_at": "near k = (1.11, 0, −0.28)", "least_direct_gap_eV": 1.83, "least_direct_gap_at": "near k = (1.17, 0, −0.25)", "band_gap_with_spin_orbit_eV": 1.64}, "structure": {"cell": {"a": 12.035, "b": 3.997, "c": 7.67, "beta": 120.58}, "sites": [["K", "4i", 0.4469, 0, 0.691], ["Ga", "4i", 0.1721, 0, 0.0616], ["As", "4i", 0.1988, 0, 0.7514], ["O", "2a", 0, 0, 0]], "relaxed_in": "r²SCAN", "starting_structure": "a calculated one from the Alexandria database"}, "ground_state": {"method": "r²SCAN", "program": "dft", "energy_above_hull_meV_per_atom": 6, "band_gap_eV": 1.34, "magnetic_order": "none"}, "notes_on_the_results": {"notes": ["The gap with spin–orbit coupling is HSE06's, less the 0.06 eV that the coupling takes from the gap in r²SCAN on this structure."]}, "run_times": {"this_property": ["HSE06 single point with band energies (7 atoms, 108 k-points, bands at 4 k-points): 10 s on 16 vCPUs (AMD EPYC).", "r²SCAN+SOC single point with band energies (7 atoms, 60 k-points, with a search for the band edges over many further k-points): 9 s on 16 vCPUs (AMD EPYC).", "Together these used 5.1 vCPU-minutes.", "Of these, the runs added for a study of the band edges with spin–orbit coupling (methods run: r²SCAN+SOC) used 2.4 vCPU-minutes.", "A calculation may also rest on runs that weren't added for it."]}}